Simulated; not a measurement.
{"formula": "Tl2Ti2O5", "space_group": "C2/m", "property": "relaxed structure and formation energy", "method": {"name": "r²SCAN", "program": "our DFT code", "known_error": "On oxides and halides in our tests, it missed measured formation enthalpies by 0.07 eV per atom and volumes by 1% on average. Its competing phases and elements may have used any of our builds. Put on one zero, their energies agreed within 0.13 meV per atom in nine of ten, but about one magnetic run in fifty ended in another state."}, "notes": ["A learned potential took the relaxation's first steps, and DFT finished it. No distortion of lower symmetry was looked for, except any that an order of spins or orbitals brings, so the crystal may be unstable against one.", "The values with spin–orbit coupling rest on a further run, with no atom moved. All the others leave it out. In our tests on six compounds, our DFT code and VASP differed by 0.01 eV per atom on average in the coupling's effect on the formation energy.", "The hull is built from a list of measured and predicted phases of these elements, in the same method. Most of those were relaxed by a learned potential and then loosely by DFT, which in a few left the potential's cell as it was.", "In our tests the cohesive energies of 22 transition metals missed by 0.4 eV per atom on average, and a compound carries its elements' errors in proportion.", "Without spin–orbit coupling, which lowers free atoms of Tl, Pb, Bi and Po, the cohesive energy is too high.", "A label such as O1 counts that element's sites, in the structure's order.", "The formation energy is relative to hcp Tl, ω-Ti (lower in r²SCAN than its usual form) and O₂ molecules.", "Our list of phases has no other structure of this formula, so none was compared.", "The gap in r²SCAN is typically 20 to 30% too narrow, by our tests.", "With spin–orbit coupling a gap in r²SCAN is usually too narrow, so it needn't be nearer the real one than the gap without."], "structure": {"cell": {"a": 11.289, "b": 3.798, "c": 6.848, "beta": 96.51}, "sites": [["Tl", "4i", 0.3856, 0, 0.6225], ["Ti", "4i", 0.1493, 0, 0.9089], ["O", "2a", 0, 0, 0], ["O", "4i", 0.1448, 0, 0.653], ["O", "4i", 0.3187, 0, 0.0282]], "relaxed_in": "r²SCAN", "before_relaxation": {"source": "a calculated one, made by putting other elements into a structure from the Materials Project or the Crystallography Open Database and relaxing it with the learned potential PET-OMat", "space_group": "C2/m", "cell": {"a": 11.422, "b": 3.827, "c": 6.982, "beta": 98.28}, "sites": [["Tl", "4i", 0.387, 0, 0.627], ["Ti", "4i", 0.1476, 0, 0.9099], ["O", "2a", 0, 0, 0], ["O", "4i", 0.1356, 0, 0.656], ["O", "4i", 0.3197, 0, 0.0247]]}}, "values": {"formation_energy_eV_per_atom": -2.46, "energy_above_hull_meV_per_atom": 38, "cohesive_energy_eV_per_atom": 5.54, "band_gap_eV": 2.72, "gap_is_direct": false, "least_direct_gap_eV": 2.76, "density_g_per_cm3": 6.65, "volume_Å3_per_atom": 16.21, "magnetic_order": "none", "formation_energy_with_spin_orbit_eV_per_atom": -2.423, "band_gap_with_spin_orbit_eV": 2.59, "least_direct_gap_with_spin_orbit_eV": 2.63, "dimensions_of_bonding": 3, "is_polar": false, "nearest_neighbours_Å": {"Ti–O": 1.75, "Tl–O": 2.67}, "neighbours": {"Tl": "4 O (2 at 2.67, 1 at 2.75 and 1 at 2.96 Å) and 1 Tl at 3.24 Å [TlO₄, all to one side, with angles of 64, 90, 91 and 130°; 2 more O at 3.35 Å]", "Ti": "5 O at 1.75 to 1.99 Å [distorted TiO₅ square pyramid]", "O1": "2 Ti at 1.86 Å (180° apart)", "O2": "1 Ti at 1.75 Å and 3 Tl (2 at 2.67 and 1 at 2.75 Å)", "O3": "3 Ti (2 at 1.97 and 1 at 1.99 Å) and 1 Tl at 2.96 Å"}, "shortest_distances_of_other_pairs_Å": {"Ti–Ti": 3.11, "Tl–Ti": 3.49}, "lowest_mixture_of_other_formulas": [{"formula": "Tl2Ti3O7", "space_group": "P2_1/m", "share_of_atoms": 0.667, "formation_energy_eV_per_atom": -2.71, "structure_is_by_analogy": true}, {"formula": "Tl2TiO3", "space_group": "Pnma", "share_of_atoms": 0.333, "formation_energy_eV_per_atom": -2.076, "structure_is_from": "the Materials Project"}], "energy_above_that_mixture_meV_per_atom": 38}, "notes_on_the_results": {"notes": ["Through its 4 O, Tl shares edges with 2 Tl and 1 Ti, and corners with 2 Tl (Tl–O–Tl 91°) and 4 Ti. Through its 5 O, Ti shares edges with 1 Tl and 2 Ti, and corners with 4 Tl and 3 Ti (Ti–O–Ti 149 to 180°).", "The relaxed crystal is itself among the listed phases, one from Alexandria.", "No moments survive from a start with parallel spins.", "The band gap is indirect, from a point near k = (0.3, 0.49, 0.09) to a point near k = (0, 0.49, 0). At their nearest, the two edges' k-points lie 0.20 Å⁻¹ apart. The least direct gap lies at a point near k = (0.08, 0.5, 0.04). Here k is in the reciprocal axes of the conventional cell."]}, "run_times": {"relaxation_and_ground_state": ["The learned potential PET-MAD, first guess at the structure, which DFT may not use (9 atoms): 14 s on 4 vCPUs (Intel Xeon).", "Our DFT code, r²SCAN single point, 2 runs (9 atoms): 7 s (72 k-points, spin-polarised) and 11 s (288 k-points) on 4 vCPUs (Intel Xeon).", "Our DFT code, r²SCAN relaxation (9 atoms, 72 k-points, 9 steps): 14 s on 4 vCPUs (Intel Xeon Platinum 8488C).", "Our DFT code, r²SCAN single point with band energies, 3 runs (9 atoms, 60 k-points): from 5 s (bands at 17 k-points) to 11 s (bands at 112 k-points) on 4 vCPUs (Intel Xeon), summing to 23 s.", "Our DFT code, r²SCAN single point (9 atoms, 48 k-points): 4 s on 4 vCPUs (Intel Xeon).", "Our DFT code, r²SCAN+SOC single point with band energies, 2 runs (9 atoms, 48 k-points): 5 s (bands at 14 k-points) and 15 s (with a search for the band edges over many further k-points) on 16 vCPUs (Intel Xeon).", "Together these used 10 vCPU-minutes."]}}